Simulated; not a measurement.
{"material": "amorphous Si₈₇Mg₁₃ oxynitride with 80% N", "family": "silicate glasses and oxynitrides", "design": {"base": "Si", "second": "Mg", "second_percent": 13, "third": null, "third_percent": 0, "fourth": null, "fourth_percent": 0, "nitrogen": 80}, "nominal_atomic_percent": {"Mg": 5.57, "N": 45.75, "O": 11.44, "Si": 37.25}, "method": "One cell of this glass, which learned potentials quenched from the melt and DFT then relaxed. One cell's values scatter about the glass's. Springs kept the hot anions from pairing. So fast a quench leaves more disorder than a real glass has, and the composition may really crystallise or unmix. VASP then calculated the cells in r²SCAN+rVV10 at one k-point, without spin. A cell counts as relaxed if no force is over 0.15 eV/Å. A learned potential proposes how the ions follow a strain or a field, and directions in which it slides are pinned. That can leave one cell's modulus a fifth too high. The moduli are Voigt's averages, an upper bound. Neighbours are counted within 1.32 times the cation's usual distance to its three nearest anions, and their means are over the cations. The mean bond length averages each kind of bond's median. The formation energy is from the elements' crystals and molecules, whose runs had their own cutoff and k-meshes, with no correction. The electrons' responses are plain r²SCAN's. The spectrum is of independent electrons on a finer mesh, with the empty bands raised by HSE06's shift. Tauc's line is fitted where α is 30,000 to 200,000 per cm, and no gap is given where it ends well below the cells' lowest transitions. The index is at 633 nm, from ε∞ in a finite field, with that spectrum's dispersion.", "check_against_measurements": {"summary": "Against measurements on dense films and bulk glasses of oxides and oxynitrides, this method's mean error, and its root-mean-square error in a change, were: density 1% low and 5% (45 cases); Young's modulus 18% low and 21% (29 cases); index 1% high and 3% (34 cases); dielectric constant κ 3% low and 37% (76 cases); Tauc gap 13% low and 23% (31 cases, and 1 with no value). Over amorphous materials of all sorts, they were 1% high and 2% for 50 bond lengths, and 1% high and 13% for 53 coordination numbers. No formation energy or thermal conductivity was compared.", "properties": {"density": {"bar": "met", "least_change_taken_as_resolved": "12%"}, "Young's modulus": {"bar": "missed, with an error in a change of 21% (23% among films), against a bar of 11% and 64% for predicting no change", "least_change_taken_as_resolved": "26%"}, "refractive index": {"bar": "missed, with an error in a change of 4.1% among films, against a bar of 3.5% and 19% for predicting no change", "least_change_taken_as_resolved": "7%"}, "dielectric constant κ": {"bar": "missed, with an error in a change of 37% (45% among films), against a bar of 15% and 90% for predicting no change", "least_change_taken_as_resolved": "45%"}, "Tauc gap": {"bar": "missed, with an error in a change of 23%, against a bar of 9% and 39% for predicting no change", "least_change_taken_as_resolved": "26%"}, "mean bond length": {"bar": "missed, with an error in a change of 2.7% among films, against a bar of 2% and 22% for predicting no change", "least_change_taken_as_resolved": "4%"}, "mean coordination number": {"bar": "missed, with an error in a change of 13% (15% among films), against a bar of 10% and 69% for predicting no change", "least_change_taken_as_resolved": "17%"}}}, "atoms_in_the_cell": {"Mg": 6, "N": 46, "O": 11, "Si": 37}, "density_g_per_cm3": 2.88, "youngs_modulus_gpa": 197.372, "mean_coordination": 4.047, "mean_bond_length_angstrom": 1.785, "formation_energy_ev_per_atom": -1.424, "bulk_modulus_gpa": 129.706, "shear_modulus_gpa": 79.178, "failures": [], "structure_from_the_learned_potential": {"cubic_cell_side_angstrom": 10.519, "positions_angstrom": {"Mg": [[4.902, 0.466, 3.368], [4.218, 5.987, 4.221], [8.524, 7.93, 1.097], [0.173, 5.611, 10.499], [6.255, 4.86, 1.543], [2.297, 1.054, 7.54]], "N": [[4.899, 4.142, 4.684], [8.643, 8.168, 3.067], [7.905, 10.261, 10.028], [2.006, 10.019, 0.552], [8.18, 6.674, 5.483], [6.456, 4.288, 9.731], [6.074, 1.672, 0.068], [0.832, 2.636, 4.566], [8.74, 1.86, 6.082], [4.612, 9.832, 4.894], [10.136, 0.077, 3.724], [10.476, 4.174, 9.184], [10.0, 9.26, 0.864], [2.569, 5.288, 2.948], [6.32, 8.754, 1.172], [6.056, 7.641, 3.902], [7.748, 0.482, 2.164], [9.905, 9.747, 6.226], [0.167, 7.127, 6.813], [9.106, 2.617, 3.548], [0.109, 9.436, 8.906], [5.767, 9.238, 8.952], [4.562, 0.353, 1.381], [3.353, 2.463, 6.386], [3.392, 9.634, 7.302], [4.483, 3.515, 1.71], [9.88, 4.35, 6.27], [7.348, 0.297, 7.32], [8.573, 5.955, 0.28], [5.921, 8.098, 6.545], [1.769, 8.669, 4.988], [7.72, 5.502, 2.903], [0.438, 6.135, 4.513], [1.948, 0.471, 5.421], [4.875, 6.201, 2.053], [10.446, 4.886, 1.916], [8.345, 2.404, 8.922], [6.245, 3.016, 7.12], [0.024, 1.316, 10.234], [7.909, 3.329, 1.273], [1.308, 7.251, 10.358], [8.301, 8.293, 7.923], [7.481, 9.967, 4.734], [7.293, 5.765, 7.905], [3.896, 8.208, 0.021], [4.614, 4.837, 7.316]], "O": [[1.895, 4.765, 7.387], [2.932, 6.491, 5.855], [0.566, 2.318, 7.727], [6.117, 6.752, 9.973], [3.297, 6.851, 8.421], [3.154, 5.409, 0.096], [3.878, 8.705, 2.535], [6.152, 2.189, 3.278], [1.128, 1.745, 2.057], [2.886, 1.983, 0.026], [3.539, 1.989, 3.724]], "Si": [[0.944, 5.31, 3.121], [8.436, 0.145, 5.981], [2.435, 2.059, 5.029], [7.725, 6.945, 3.782], [1.397, 7.14, 5.542], [0.07, 1.71, 3.28], [9.708, 2.961, 5.209], [9.611, 10.312, 10.147], [9.992, 8.6, 7.54], [3.198, 5.691, 7.307], [7.389, 5.78, 9.631], [0.486, 4.036, 7.598], [4.722, 3.444, 6.242], [9.746, 6.011, 5.778], [2.886, 6.933, 10.017], [7.605, 2.012, 7.392], [10.068, 2.543, 9.158], [3.613, 5.131, 1.641], [8.562, 9.815, 3.303], [3.097, 9.683, 5.601], [1.524, 1.154, 0.593], [6.038, 8.973, 5.017], [3.513, 9.51, 1.119], [6.121, 4.486, 8.01], [5.547, 8.201, 10.267], [7.384, 9.662, 8.534], [4.848, 8.951, 7.581], [7.733, 2.175, 2.61], [4.745, 3.12, 3.405], [6.673, 0.08, 0.817], [0.815, 8.825, 10.463], [0.585, 9.962, 5.017], [7.39, 7.174, 6.941], [7.264, 2.859, 10.218], [8.776, 4.915, 1.739], [5.273, 7.805, 2.377], [4.447, 1.949, 0.707]]}}, "structure_relaxed_by_dft": {"cubic_cell_side_angstrom": 10.496, "positions_angstrom": {"Mg": [[4.944, 0.482, 3.388], [4.207, 5.993, 4.192], [8.483, 7.918, 1.078], [0.146, 5.602, 10.475], [6.242, 4.807, 1.555], [2.277, 1.032, 7.515]], "N": [[4.865, 4.15, 4.683], [8.629, 8.134, 3.044], [7.879, 10.242, 10.005], [1.994, 9.998, 0.595], [8.172, 6.667, 5.471], [6.427, 4.282, 9.715], [6.049, 1.665, 0.062], [0.84, 2.645, 4.559], [8.72, 1.856, 6.055], [4.616, 9.815, 4.903], [10.115, 0.089, 3.707], [10.481, 4.165, 9.163], [9.962, 9.262, 0.904], [2.571, 5.291, 2.933], [6.301, 8.733, 1.157], [6.046, 7.607, 3.889], [7.725, 0.487, 2.16], [9.89, 9.725, 6.213], [0.178, 7.112, 6.801], [9.096, 2.619, 3.541], [0.104, 9.399, 8.918], [5.738, 9.246, 8.919], [4.558, 0.347, 1.405], [3.362, 2.43, 6.381], [3.356, 9.611, 7.285], [4.472, 3.5, 1.711], [9.848, 4.339, 6.262], [7.335, 0.296, 7.294], [8.542, 5.951, 0.28], [5.91, 8.074, 6.531], [1.761, 8.645, 4.957], [7.701, 5.467, 2.909], [0.44, 6.109, 4.502], [1.943, 0.471, 5.39], [4.884, 6.173, 2.033], [10.424, 4.863, 1.904], [8.328, 2.408, 8.897], [6.235, 3.008, 7.101], [0.02, 1.323, 10.221], [7.883, 3.321, 1.268], [1.29, 7.23, 10.405], [8.284, 8.272, 7.909], [7.47, 9.932, 4.705], [7.293, 5.74, 7.879], [3.871, 8.192, 0.029], [4.601, 4.826, 7.31]], "O": [[1.902, 4.726, 7.307], [2.942, 6.487, 5.828], [0.558, 2.298, 7.7], [6.091, 6.763, 9.896], [3.218, 6.833, 8.405], [3.156, 5.388, 0.082], [3.867, 8.658, 2.549], [6.149, 2.202, 3.292], [1.146, 1.766, 2.053], [2.895, 1.969, 0.017], [3.546, 1.972, 3.728]], "Si": [[0.947, 5.314, 3.095], [8.421, 0.14, 5.953], [2.435, 2.058, 5.027], [7.716, 6.917, 3.775], [1.398, 7.122, 5.522], [0.085, 1.721, 3.273], [9.693, 2.958, 5.199], [9.579, 10.297, 10.142], [9.975, 8.583, 7.535], [3.187, 5.683, 7.284], [7.359, 5.776, 9.607], [0.491, 4.025, 7.573], [4.709, 3.435, 6.236], [9.731, 5.996, 5.769], [2.856, 6.918, 10.007], [7.595, 2.008, 7.366], [10.049, 2.54, 9.136], [3.613, 5.12, 1.627], [8.557, 9.786, 3.269], [3.083, 9.657, 5.579], [1.522, 1.155, 0.592], [6.035, 8.938, 5.001], [3.499, 9.482, 1.148], [6.112, 4.476, 7.991], [5.515, 8.199, 10.222], [7.367, 9.641, 8.51], [4.836, 8.965, 7.536], [7.722, 2.175, 2.611], [4.73, 3.123, 3.408], [6.645, 0.078, 0.817], [0.802, 8.802, 10.492], [0.582, 9.94, 4.992], [7.375, 7.156, 6.926], [7.24, 2.85, 10.19], [8.755, 4.901, 1.734], [5.274, 7.776, 2.36], [4.438, 1.939, 0.714]]}}, "run_times": ["melt and quench on the learned potential PET-MAD-S 1.6 (with VASP's single points, to correct its pressure), 6 runs (100 to 101 atoms): 4,822 to 6,748 s each on 4 vCPUs (AMD EPYC).", "r²SCAN+rVV10 relaxation in VASP, 6 runs (100 to 101 atoms): 188 to 698 s each on 16 vCPUs (AMD EPYC, Intel Xeon).", "r²SCAN response to a field in VASP, 4 runs (100 to 101 atoms): 455 to 772 s each on 16 vCPUs (AMD EPYC, Intel Xeon).", "r²SCAN+rVV10 force constants in VASP, 4 runs (100 to 101 atoms): 372 to 515 s each on 16 vCPUs (AMD EPYC).", "r²SCAN+rVV10 elastic constants in VASP, 6 runs (100 to 101 atoms): 431 to 988 s each on 16 vCPUs (AMD EPYC, Intel Xeon).", "HSE06 levels in VASP, 4 runs (100 to 101 atoms): 69 to 110 s each on 16 vCPUs (AMD EPYC, Intel Xeon).", "r²SCAN optical spectrum in VASP, 4 runs (100 to 101 atoms): 325 to 506 s each on 16 vCPUs (AMD EPYC)."]}